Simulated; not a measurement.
{"formula": "Ti3Zn3O", "space_group": "Fd-3m", "property": "electron–phonon coupling and superconductivity", "method": {"name": "Harmonic phonons and their coupling to the electrons by linear response in r²SCAN, without spin–orbit coupling, and then the isotropic Eliashberg equations, with an assumed μ* of 0.13, the conventional value (arXiv:cond-mat/9604124), which we take at the phonons' root mean square energy", "program": "dft", "known_error": "In our tests on 39 superconductors it gave 0.3 to 5.5 times the measured transition temperature, and typically 1.3 times, on 20 its λ was typically 1.5 times the value inferred from experiment, and a few metals that hardly superconduct, or don't, got transitions of up to 12 K."}, "notes": ["The mesh of phonons stands for a supercell 11 Å wide. The electrons' smearing of 0.4 eV, with which the phonons were calculated, can hide a weak charge-density wave. For the sums over the Fermi surface, the phonons and their coupling were interpolated onto a much denser mesh.", "Spin fluctuations are left out, and if they are strong here they would lower the transition, or remove it.", "Our own script gets the gap at 0 K, which is Δ and not 2Δ, from the isotropic transition by Mitrović's fit, the coherence length from that gap, and the penetration depth from λ and the plasma energy, as means over directions for a crystal without defects."], "caution": "Some of these results are doubtful; see the notes after them.", "values": {"electron_phonon_coupling_lambda": 0.58, "lambda_by_the_element_that_moves": {"Ti": 0.29, "Zn": 0.23, "O": 0.05}, "three_lowest_branches_share_of_lambda_percent": 3, "most_strongly_coupled_share_of_the_zone_that_gives_half_of_lambda_percent": 48, "superconducting_temperature_K": 3.3, "superconducting_temperature_at_other_mu_star_K": {"0.10": 5.1, "0.16": 2.0}, "superconducting_temperature_anisotropic_K": 3.9, "superconducting_temperature_by_mcmillans_formula_K": 3.7, "superconducting_temperature_by_allen_and_dynes_formula_K": 3.8, "superconducting_gap_meV": 0.51, "gap_spread_percent": 16, "london_penetration_depth_nm": 120, "coherence_length_nm": 45, "sommerfeld_coefficient_with_phonon_enhancement_mJ_per_K2_per_mol_of_formula_units": 20, "states_of_both_spins_at_fermi_level_per_eV_per_atom": 0.76, "plasma_energy_eV": 2.1, "root_mean_square_fermi_speed_1e6_m_per_s": 0.17, "coupling_weighted_logarithmic_mean_phonon_energy_meV": 23, "coupling_weighted_root_mean_square_phonon_energy_meV": 28, "lambda_times_mean_square_phonon_energy_meV2": 440, "phonon_energy_below_which_half_of_lambda_lies_meV": 23, "highest_phonon_energy_meV": 62}, "structure": {"origin_choice": 2, "cell": {"a": 11.398}, "sites": [["Ti", "48f", 0.4446, 0.125, 0.125], ["Zn", "16c", 0, 0, 0], ["Zn", "32e", 0.2093, 0.2093, 0.2093], ["O", "16d", 0.5, 0.5, 0.5]], "relaxed_in": "r²SCAN", "starting_structure": "a calculated one from the Alexandria database"}, "ground_state": {"method": "r²SCAN", "program": "dft", "energy_above_hull_meV_per_atom": 0, "magnetic_order": "none"}, "notes_on_the_results": {"notes": ["The density of states is averaged over much less than 0.1 eV, and a mean over that range differs from it.", "The anisotropic transition temperature is from equations that let the gap vary over the Fermi surface, and follow the density of states away from the Fermi level. At a quarter of that temperature, the middle 90% of the states at the Fermi level have gaps of 0.55 to 0.65 meV, a spread of 16% of their mean.", "With an eighth of the points on the mesh for the Fermi surface, λ comes out within 1%, and the transition within 0.1 K. The full mesh's density of states is within 3% of the converged one. The phonons' own mesh wasn't refined. At q = (0.5, 0.5, 0.5) in the reciprocal axes of the cell that is given, where a distortion would double the primitive cell, the phonons are merely interpolated, so an instability there could be missed."]}, "run_times": {"this_property": ["r²SCAN single point, 2 runs (28 atoms): 7 s (3×3×3 k-mesh) and 21 s (6×6×6 k-mesh) on 4 vCPUs (AMD EPYC).", "r²SCAN relaxation (28 atoms, 5×5×5 k-mesh, 3 steps): 9 s on 16 vCPUs (AMD EPYC).", "r²SCAN DFPT electron–phonon coupling with its ground state, Boltzmann resistivity and Eliashberg equations (28 atoms, 108 k-points, 4-point q-mesh, 2,048-point fine k- and q-mesh): 80 min on 60 vCPUs (Intel Xeon).", "Together these used 80 vCPU-hours."]}}